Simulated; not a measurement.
{"formula": "MgHfPdPt", "space_group": "F-43m", "property": "plasma frequency and Fermi velocity", "method": {"name": "r²SCAN", "program": "The DFT code and BoltzTraP2 26.3.1", "known_error": "In our tests on 28 metals, its plasma frequencies missed the measured ones by 13% in the median and were mostly too high, most of all in the magnets Fe and FeSn, at 1.7 and 2.6 times the measured."}, "notes": ["BoltzTraP2 interpolated the bands from 104 irreducible k-points. The sums over the Fermi surface are at 300 K, without spin–orbit coupling. The plasma frequency is Drude's, unscreened. All electrons are taken to have one mean free path λ, which isn't calculated. Correlations that make electrons heavier are left out."], "values": {"plasma_frequency_eV": 5.93, "rms_fermi_velocity_1e5_m_per_s": 6.82, "resistivity_times_mean_free_path_1e-16_ohm_m2": 9.67}, "structure": {"cell": {"a": 6.471}, "sites": [["Mg", "4a", 0, 0, 0], ["Hf", "4b", 0.5, 0.5, 0.5], ["Pd", "4c", 0.25, 0.25, 0.25], ["Pt", "4d", 0.75, 0.75, 0.75]], "relaxed_in": "r²SCAN", "starting_structure": "a calculated one from the Alexandria database"}, "ground_state": {"method": "r²SCAN", "program": "dft", "energy_above_hull_meV_per_atom": 51, "magnetic_order": "none"}, "notes_on_the_results": {"notes": ["On their own k-mesh, these sums have 0.49 states per eV and atom at the Fermi level."]}, "run_times": {"this_property": ["r²SCAN single point with band energies, 3 runs (4 atoms, 9×9×9 k-mesh): from 10 s (bands at 47 k-points) to 22 s (bands at 320 k-points) on 4 vCPUs (AMD EPYC), summing to 44 s.", "BoltzTraP2, band interpolation and Boltzmann transport, 2 runs (4 atoms, 4 bands): 9 s (47 irreducible k-points) and 9 s (104 irreducible k-points) on 4 vCPUs (Intel Xeon).", "Together these used 4.1 vCPU-minutes."]}}